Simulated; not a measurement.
{"formula": "V3CrFe2", "space_group": "Cmmm", "property": "orbital make-up of the electronic states", "method": {"name": "r²SCAN, with Löwdin's projections of the states", "program": "our DFT code", "known_error": "In our tests on 61 crystals, our DFT code and VASP agreed within 0.05 eV on a centre and 1 point on a share nine times in ten, but another choice of orbitals often changes a share by 10 to 60% of itself, and typically moves a centre by 0.1 eV, or by 0.3 for an early metal's d and 0.7 for a metal's p."}, "notes": ["Our DFT code projects the states on free atoms' orbitals, made orthogonal by Löwdin's method, and our own script averages over energy, so counts and shares are approximate.", "A shell's centre is the mean energy of the middle 80% of its filled states, over all its element's atoms, and its marks are the means around their 10% and 90% points. Its count includes its share of the bonds, so a formally empty shell has one too.", "Energies are from the Fermi level, and states are counted down to −12 eV, or −17 for V 3d and Cr 3d. A shell may have gaps between its marks, so its centre is a mean and needn't be a level. Weight in a distant band can pull a mark far out, and the centre too.", "Densities of states are of both spins, and are converged to about 5%, except beside narrow peaks and in dips. Those at the Fermi level are averaged over about 0.1 eV, so beside a steep edge they take in its tail.", "The rest of the states lies in shells that aren't named, such as most elements' outer s, or in no orbital, as between the atoms. Most metals' empty p shells aren't projected on, so their neighbours' counts and shares take in part of that weight.", "The remaining notes are on the crystal's structure and ground state.", "r²SCAN puts the magnetic metals Cr, Fe and Co too low in energy beside many of their compounds, so one that has been made can seem unstable, most of all where that element is among its competing phases.", "r²SCAN can give a metal moments that are too large, or that the real one lacks, and can choose the wrong order.", "r²SCAN's large moments on V made several metals' volumes over 5% too large in our tests."], "structure": {"cell": {"a": 4.173, "b": 12.503, "c": 5.872}, "sites": [["V", "4k", 0, 0, 0.2513], ["V", "8n", 0, 0.3338, 0.2509], ["Cr", "4i", 0, 0.1662, 0], ["Fe", "2b", 0.5, 0, 0], ["Fe", "2c", 0.5, 0, 0.5], ["Fe", "4j", 0, 0.1661, 0.5]], "relaxed_in": "r²SCAN", "starting_structure": "a calculated one from the Alexandria database"}, "values": {"filled_shells": {"V 3d": {"electrons_per_atom": 3.9, "centre_eV": -2.19, "lower_mark_eV": -4.0, "upper_mark_eV": -0.7}, "Cr 3d": {"electrons_per_atom": 5.2, "centre_eV": -2.06, "lower_mark_eV": -3.7, "upper_mark_eV": -1.0}, "Fe 3d": {"electrons_per_atom": 6.7, "centre_eV": -3.06, "lower_mark_eV": -4.4, "upper_mark_eV": -1.3}}, "states_at_the_fermi_level_per_eV_per_atom": 0.7, "mean_states_per_eV_per_atom_in_ranges_from_the_fermi_level": {"−1.5 to 0 eV": 0.89, "−0.3 to 0 eV": 0.57, "0 to 0.3 eV": 0.66, "0 to 1.5 eV": 1.21}, "shares_at_the_fermi_level_percent": {"V 3d": 59, "Fe 3d": 17, "Cr 3d": 9, "the rest": 15}, "states_at_the_fermi_level_per_eV_per_atom_of_its_element": {"V 3d": 0.83, "Cr 3d": 0.36, "Fe 3d": 0.37}}, "ground_state": {"method": "r²SCAN", "program": "our DFT code", "energy_above_hull_meV_per_atom": 11, "magnetic_order": "ferrimagnetic"}, "notes_on_the_results": {"notes": ["Within 1.5 eV of the Fermi level the density of states, per eV and atom and averaged over about 0.1 eV, is highest (1.95) at +1.45 eV. Within 1.5 eV of the Fermi level it is lowest (0.42) at −0.50 eV."]}, "run_times": {"this_property": ["Our DFT code, r²SCAN single point with density of states (12 atoms, 486 k-points, 3,179-point k-mesh for the density of states, spin-polarised): 2.8 min on 16 vCPUs (Intel Xeon)."]}}